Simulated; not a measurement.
{"formula": "C24H30F8N2O6", "space_group": "P-1", "property": "effective masses", "method": {"name": "r²SCAN+rVV10 without spin–orbit coupling or phonons, as the bare bands' conductivity masses, averaged over each edge's carriers at 300 K", "program": "The DFT code and BoltzTraP2 26.3.1"}, "notes": ["A carrier's mass is the harmonic mean over directions.", "The distance to the next band is the least at one k-point, among the states within 0.1 eV of the edge.", "A density-of-states mass gives the effective density of states at 300 K, and can lie under the conductivity mass where a band isn't parabolic.", "Values are capped at 50 mₑ. A heavier mass is only rough, and the interpolation's noise can make it far too light.", "Coordinates of k are in the reciprocal axes of the conventional cell.", "The remaining notes are on the crystal's structure and ground state.", "In a crystal of molecules, the gap in r²SCAN+rVV10 was typically 35 to 45% narrower than by G₀W₀ in our tests."], "caution": "The crystal's structure or ground state is in some doubt; see the notes after the results.", "values": {"electron_mass_mₑ": 4.8, "electron_masses_by_direction_mₑ": {"at 24° from [011]": 3.1, "at 10° from a": 4.0, "at 10° from [01−1]": 21}, "electron_density_of_states_mass_mₑ": 5.3, "effective_density_of_conduction_states_at_300_K_per_cm3": 3.1e+20, "conduction_bottom_at": "near k = (0.12, 0.11, −0.18)", "distance_to_the_next_conduction_band_eV": 0.03, "hole_mass_mₑ": "over 50", "hole_masses_by_direction_mₑ": {"along [101]": 30, "at 19° from [110]": "over 50", "at 15° from [011]": "over 50"}, "hole_density_of_states_mass_mₑ": 17, "effective_density_of_valence_states_at_300_K_per_cm3": 1.8e+21, "valence_top_at": "zone-boundary point k = (0.5, 0, −0.5)", "distance_to_the_next_valence_band_eV": 0.09}, "structure": {"cell": {"a": 8.779, "b": 9.552, "c": 9.578, "alpha": 117.36, "beta": 104.53, "gamma": 102.81}, "sites": [["C", "2i", 0.0263, 0.3, 0.2829], ["C", "2i", 0.0596, 0.4796, 0.3274], ["C", "2i", 0.1454, 0.0922, 0.2076], ["C", "2i", 0.2183, 0.3545, 0.9354], ["C", "2i", 0.2387, 0.2291, 0.8011], ["C", "2i", 0.2938, 0.0588, 0.1692], ["C", "2i", 0.2823, 0.5184, 0.9699], ["C", "2i", 0.2683, 0.7594, 0.5126], ["C", "2i", 0.3177, 0.2641, 0.7064], ["C", "2i", 0.3617, 0.5557, 0.8767], ["C", "2i", 0.3837, 0.4298, 0.7409], ["C", "2i", 0.4153, 0.8768, 0.6859], ["H", "2i", -0.052, 0.5093, 0.3404], ["H", "2i", 0.0258, -0.0156, 0.104], ["H", "2i", 0.0361, 0.2955, 0.3973], ["H", "2i", 0.1042, 0.7861, 0.8162], ["H", "2i", 0.0792, 0.4913, 0.2237], ["H", "2i", 0.1538, 0.1001, 0.3274], ["H", "2i", 0.1653, 0.3273, 0.0149], ["H", "2i", 0.1678, 0.8104, 0.5096], ["H", "2i", 0.2799, 0.9295, 0.1376], ["H", "2i", 0.2967, 0.0662, 0.0586], ["H", "2i", 0.3103, 0.7532, 0.4118], ["H", "2i", 0.3765, 0.8791, 0.787], ["H", "2i", 0.461, 0.3678, 0.5443], ["H", "2i", 0.4587, 1.0068, 0.7133], ["H", "2i", 0.4928, 0.5804, 0.6672], ["O", "2i", 0.1488, 0.2478, 0.2237], ["O", "2i", 0.2065, 0.5943, 0.4838], ["O", "2i", 0.4487, 0.1813, 0.3166], ["N", "2i", 0.4713, 0.4663, 0.656], ["F", "2i", 0.1838, 0.0672, 0.7621], ["F", "2i", 0.2694, 0.6483, 0.0999], ["F", "2i", 0.3375, 0.1372, 0.5795], ["F", "2i", 0.4239, 0.7188, 0.9189]], "relaxed_in": "r²SCAN+rVV10", "starting_structure": "a measured one from the Crystallography Open Database"}, "ground_state": {"method": "r²SCAN+rVV10", "program": "dft", "energy_above_hull_meV_per_atom": 324, "magnetic_order": "none"}, "notes_on_the_results": {"notes": ["The valence band comes within 0.02 eV of its top at a point near k = (0.12, 0.11, −0.18) too.", "Holes, whose edge lies at the zone-boundary point k = (0.5, 0, −0.5): 30.4 mₑ along [101], 610 at 19° from [110] and 2300 at 15° from [011], with a harmonic mean of 86. Their band comes within 0.02 eV of that edge at a point near k = (0.12, 0.11, −0.18), where the gap counts as direct. Their density-of-states mass, with all bands and valleys, is 17.2 mₑ. At the edge's own wavevector, the next band lies 0.13 eV lower. Among the states within 0.1 eV of the edge, that vertical distance falls to about 0.09 eV.", "The remaining notes are on the crystal's structure and ground state.", "The crystal's relaxation moved far from the starting structure.", "Its volume ends 9% smaller than in the measured structure from which it began. The calculation leaves out thermal and zero-point expansion."], "on_the_method": {"known_error": "We have no test on crystals of molecules or on bands as narrow as its electrons' and holes', whose masses depend strongly on the functional, and whose real carriers often hop as small polarons."}}, "run_times": {"this_property": ["r²SCAN+rVV10 single point with band energies, 5 runs (70 atoms, 3×3×3 k-mesh): from 9 s (bands at 1 k-point) to 2.6 min (bands at 320 k-points) on 16 vCPUs, summing to 7.1 min.", "BoltzTraP2, band interpolation and Boltzmann transport (70 atoms, 7 bands, 247 irreducible k-points): 4 s on 4 vCPUs (AMD EPYC).", "Together these used 1.9 vCPU-hours."]}}